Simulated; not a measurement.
{"formula": "SrCa2Pt2", "space_group": "Cmc2_1", "property": "orbital make-up of the electronic states", "method": {"name": "r²SCAN, with Löwdin's projections of the states", "program": "our DFT code", "known_error": "In our tests on 61 crystals, our DFT code and VASP agreed within 0.05 eV on a centre and 1 point on a share nine times in ten, but another choice of orbitals often changes a share by 10 to 60% of itself, and typically moves a centre by 0.1 eV, or by 0.3 for an early metal's d and 0.7 for a metal's p."}, "notes": ["Our DFT code projects the states on free atoms' orbitals, made orthogonal by Löwdin's method, and our own script averages over energy, so counts and shares are approximate.", "A shell's centre is the mean energy of the middle 80% of its filled states, over all its element's atoms, and its marks are the means around their 10% and 90% points. Its count includes its share of the bonds, so a formally empty shell has one too.", "Energies are from the Fermi level, and states are counted down to −12 eV. A shell may have gaps between its marks, so its centre is a mean and needn't be a level. Weight in a distant band can pull a mark far out, and the centre too.", "Densities of states are of both spins, and are converged to about 5%, except beside narrow peaks and in dips. Those at the Fermi level are averaged over about 0.1 eV, so beside a steep edge they take in its tail.", "The rest of the states lies in shells that aren't named, such as most elements' outer s, or in no orbital, as between the atoms. Most metals' empty p shells aren't projected on, so their neighbours' counts and shares take in part of that weight.", "The empty d shells of Sr and Ca are projected on for the shares, and not for the counts.", "The d shells of Sr and Ca are wide enough to take in part of the neighbours' states, so their weight at the Fermi level can be too high.", "These states are calculated without spin–orbit coupling, which would split Pt 5d."], "structure": {"cell": {"a": 4.362, "b": 13.594, "c": 9.079}, "sites": [["Sr", "4a", 0, 0.0937, 0], ["Ca", "4a", 0, 0.1852, 0.3815], ["Ca", "4a", 0, 0.3854, 0.1502], ["Pt", "4a", 0, 0.2643, 0.6823], ["Pt", "4a", 0, 0.4445, 0.8329]], "relaxed_in": "r²SCAN", "starting_structure": "a calculated one from the Alexandria database"}, "values": {"filled_shells": {"Pt 5d": {"electrons_per_atom": 9.5, "centre_eV": -2.87, "lower_mark_eV": -3.6, "upper_mark_eV": -2.0}}, "states_at_the_fermi_level_per_eV_per_atom": 0.2, "mean_states_per_eV_per_atom_in_ranges_from_the_fermi_level": {"−1.5 to 0 eV": 0.27, "−0.3 to 0 eV": 0.27, "0 to 0.3 eV": 0.38, "0 to 1.5 eV": 0.67}, "shares_at_the_fermi_level_percent": {"Ca 3d": 32, "Sr 4d": 18, "Pt 5d": 10, "the rest": 39}, "states_at_the_fermi_level_per_eV_per_atom_of_its_element": {"Sr 4d": 0.19, "Ca 3d": 0.16, "Pt 5d": 0.053}}, "ground_state": {"method": "r²SCAN", "program": "our DFT code", "energy_above_hull_meV_per_atom": 60, "magnetic_order": "none"}, "notes_on_the_results": {"notes": ["Within 1.5 eV of the Fermi level the density of states, per eV and atom and averaged over about 0.1 eV, is highest (1.01) at +1.30 eV. Within 1.5 eV of the Fermi level it is lowest (0.023) at −1.40 eV."]}, "run_times": {"this_property": ["Our DFT code, r²SCAN single point with density of states, 2 runs (10 atoms, 324 k-points, 2,048-point k-mesh for the density of states): 1.8 to 3.4 min each on 16 vCPUs.", "Of these, the runs added for the analysis of the shells (methods run: r²SCAN) used 55 vCPU-minutes.", "Of these, the runs added for the analysis of the Fermi level (methods run: r²SCAN) used 29 vCPU-minutes.", "A calculation may also rest on runs that weren't added for it."]}}